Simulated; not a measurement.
{"formula": "Y2Ag2Te3Se", "space_group": "Cm", "property": "Pockels effect", "method": {"name": "r²SCAN perturbation theory for χ⁽²⁾, the Raman tensors and the Born charges, and r²SCAN+rVV10 finite displacements for the vibrations at Γ, in a clamped cell at 0 K and at low optical frequency", "program": "The DFT code, with our own scripts for combining those by Veithen, Gonze and Ghosez's formula", "known_error": "In our tests on three crystals whose gaps in r²SCAN are under 1.5 eV, CdSe's r was 0.9 times the measured one, GaAs's 1.4 times, and CuCl's had the wrong sign."}, "notes": ["r is in Voigt's notation, with x, y and z along a, b and c. Symmetry gives the entries that aren't listed, and all change sign in the inverted crystal.", "Each largest value is over all polarisations of the light and directions of the field. The field's sense, which isn't given, is the one that makes r positive, and its parts' signs follow that.", "A field E changes the refractive index n by −n³rE/2.", "The electrons' and the ions' parts are given for the six largest entries only.", "The values leave out spin–orbit coupling.", "The remaining notes are on the crystal's structure and ground state.", "r²SCAN+rVV10 puts Cu's and Ag's filled d levels too high, so such a compound's gap is typically 0.6 to 1.1 eV too narrow, and can close."], "values": {"largest_r_pm_per_V": 3.52, "largest_n3r_pm_per_V": 94.9, "largest_n3r_over_the_permittivity_along_the_field_pm_per_V": 5.5, "of_the_largest_r": {"light_polarised": "at θ = 17° from z and φ = 0° from x", "field": "at θ = 20° from z and φ = 0° from x", "electrons_part_pm_per_V": 2.07, "ions_part_pm_per_V": 1.45, "clamped_permittivity_along_the_field": 17.4, "vibrations_that_give_most": [{"frequency_cm-1": 141, "part_pm_per_V": 1.31, "kinetic_energy": "59% on Y and 33% on Te"}, {"frequency_cm-1": 150, "part_pm_per_V": -0.51, "kinetic_energy": "61% on Y, 23% on Te and 15% on Se"}, {"frequency_cm-1": 46, "part_pm_per_V": 0.39, "kinetic_energy": "36% on Ag, 30% on Y and 29% on Te"}]}, "r_pm_per_V": {"r33": -3.04, "r11": 2.52, "r51": -1.14, "r53": -0.88, "r31": -0.84, "r23": -0.78, "r13": -0.52, "r42": -0.25, "r62": 0.17, "r21": -0.07}, "electrons_parts_pm_per_V": {"r33": -1.78, "r11": 1.78, "r51": -0.43, "r53": -0.56, "r31": -0.6, "r23": -0.28}, "ions_parts_pm_per_V": {"r33": -1.25, "r11": 0.74, "r51": -0.72, "r53": -0.32, "r31": -0.24, "r23": -0.5}, "refractive_indices_for_light_polarised": {"at θ = 2° from z and φ = 180° from x": 2.987, "at θ = 88° from z and φ = 0° from x": 3.093, "along b": 3.122}}, "structure": {"cell": {"a": 9.727, "b": 10.187, "c": 4.517, "beta": 90.65}, "sites": [["Ag", "4b", 0, 0.2469, 0], ["Y", "2a", 0.2513, 0, 0.184], ["Y", "2a", 0.7235, 0, 0.7722], ["Te", "2a", 0.9422, 0, 0.2703], ["Te", "4b", 0.2483, 0.2047, 0.6934], ["Se", "2a", 0.5408, 0, 0.2542]], "relaxed_in": "r²SCAN+rVV10", "starting_structure": "a calculated one from the Open Quantum Materials Database"}, "ground_state": {"method": "r²SCAN+rVV10", "program": "dft", "energy_above_hull_meV_per_atom": 26, "magnetic_order": "none"}, "notes_on_the_results": {"notes": ["The electrons' response keeps r²SCAN's own gap, which is about 1.0 eV on its k-mesh, though a mesh can miss the band edges. The cell is clamped, as above its acoustic resonances, so the part that a piezoelectric strain adds is left out.", "The product n³r is largest for about the same light and field as r.", "The ratio of n³r to the clamped permittivity along the field is largest for about the same light and field as r."]}, "run_times": {"this_property": ["r²SCAN DFPT Raman tensors and χ⁽²⁾ with their ground state (8 atoms, 80 k-points, 324-point k-mesh for the density and further k-points of its own for the field's response): 6.4 min on 16 vCPUs (AMD EPYC).", "r²SCAN+rVV10 finite-difference Γ-point phonons with their ground state (8 atoms, 120 k-points): 3.1 min on 16 vCPUs (Intel Xeon).", "r²SCAN DFPT permittivity and Born charges with their ground state (8 atoms, 120 k-points, further k-points of its own for the field's response): 53 s on 16 vCPUs (AMD EPYC).", "Together these used 2.8 vCPU-hours."]}}